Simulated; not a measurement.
{"series": "Exchange of hydroxide, oxide or water for H₄SiO₄, to give M(V) with 1 × silicate, at a net charge of 0", "what_changes": "the element M", "about": "These values are gathered from the members' own records, and the series may have further members that aren't given here. A pair of members is compared in the methods that have both. The methods disagree on it if two put it in opposite orders, each by more than any stated margin, and it's otherwise too close to tell if one is within that margin. Signs are counted likewise. A percentage is null where the mean size is within the margin. Agreement between methods doesn't show that they're right.", "quantities": [{"quantity": "log₁₀ K of exchange, with 12 outer waters", "methods_and_checks": ["Single points in def2-TZVPD and SMD water, with any CCSD(T) in a local approximation (DLPNO) and near its basis limit, on B3LYP-D4's structures and vibrations of the lowest forms that a learned potential proposed, at 25 °C. Any CCSD(T) has ωB97M-V's outer waters. All methods share their arrangements, which scatter by about 6 kJ/mol a solute, so small differences between members may be chance. We found too few measured constants of this sort to check it. As a rough guide, this is the check of our binding constants. Against 553 binding constants that were measured, or follow from measured constants, ωB97M-V's values with 12 outer waters were 2.5 powers of ten off on average (50% of their mean size), with a mean error of +1.8.", {"for": ["V", "Nb", "Ta"], "about": "The local approximation can err more for a metal's oxo ions than for other species. On seven such reactions it was within 0.04 eV of canonical CCSD(T) for four, and off by 1.0, 2.2 and 2.3 powers of ten for the rest, the last being for HMnO₄'s pKa with no outer waters, which it puts at −2.0 against the canonical −4.3 (about 50% off)."}], "members": [{"member": "V", "note": "[VO(OH)₃] + H₄SiO₄ ⇌ [VO(H₃SiO₄)(OH)₂] + H₂O. Its record lists a doubt.", "ωB97M-V": 2.5, "PBE0-D3(BJ)": 2.7, "r²SCAN-D4": 2.0, "CCSD(T)": 3.7}, {"member": "Nb", "note": "[NbO(OH)₃(H₂O)₂] + H₄SiO₄ ⇌ [NbO(H₃SiO₄)(OH)₂(H₂O)₂] + H₂O.", "ωB97M-V": 2.7, "PBE0-D3(BJ)": 2.8, "r²SCAN-D4": 1.3, "CCSD(T)": 2.9}, {"member": "Mo", "note": "[MoO(OH)₃(H₂O)] + H₄SiO₄ ⇌ [MoO(H₃SiO₄)(OH)₂(H₂O)₂].", "ωB97M-V": -0.1, "PBE0-D3(BJ)": -1.9, "r²SCAN-D4": -1.9}, {"member": "Ta", "note": "[TaO(OH)₃(H₂O)₂] + H₄SiO₄ ⇌ [Ta(H₃SiO₄)(OH)₄(H₂O)] + H₂O.", "ωB97M-V": 4.1, "PBE0-D3(BJ)": 3.6, "r²SCAN-D4": 2.9}, {"member": "W", "note": "[WO(OH)₃(H₂O)₂] + H₄SiO₄ ⇌ [WO(H₃SiO₄)(OH)₂(H₂O)₂] + H₂O.", "ωB97M-V": 1.3, "PBE0-D3(BJ)": 2.2, "r²SCAN-D4": 0.3}]}, {"quantity": "log₁₀ K of exchange, with no outer waters", "methods_and_checks": ["Single points in def2-TZVPD and SMD water, with any CCSD(T) in a local approximation (DLPNO) and near its basis limit, on B3LYP-D4's structures and vibrations of the lowest forms that a learned potential proposed, at 25 °C. Each species' form was chosen by ωB97M-V, allowing for outer waters, and so needn't be its lowest without them, or in another method. We found too few measured constants of this sort to check it. As a rough guide, this is the check of our binding constants. Against 553 binding constants that were measured, or follow from measured constants, ωB97M-V's values with no outer waters were 9.3 powers of ten off on average (185% of their mean size), with a mean error of +9.3.", {"for": ["V", "Nb", "Ta"], "about": "The local approximation can err more for a metal's oxo ions than for other species. On seven such reactions it was within 0.04 eV of canonical CCSD(T) for four, and off by 1.0, 2.2 and 2.3 powers of ten for the rest, the last being for HMnO₄'s pKa with no outer waters, which it puts at −2.0 against the canonical −4.3 (about 50% off)."}], "members": [{"member": "V", "note": "[VO(OH)₃] + H₄SiO₄ ⇌ [VO(H₃SiO₄)(OH)₂] + H₂O. Its record lists a doubt.", "ωB97M-V": -0.1, "PBE0-D3(BJ)": 0.1, "r²SCAN-D4": -0.2, "LC-ωPBE-D3(BJ)": 0.2, "CCSD(T)": 1.1}, {"member": "Nb", "note": "[NbO(OH)₃(H₂O)₂] + H₄SiO₄ ⇌ [NbO(H₃SiO₄)(OH)₂(H₂O)₂] + H₂O.", "ωB97M-V": 2.9, "PBE0-D3(BJ)": 3.2, "r²SCAN-D4": 2.8, "LC-ωPBE-D3(BJ)": 3.3, "CCSD(T)": 3.0}, {"member": "Mo", "note": "[MoO(OH)₃(H₂O)] + H₄SiO₄ ⇌ [MoO(H₃SiO₄)(OH)₂(H₂O)₂].", "ωB97M-V": 0.1, "PBE0-D3(BJ)": -0.3, "r²SCAN-D4": 0.2, "LC-ωPBE-D3(BJ)": 0.0}, {"member": "Ta", "note": "[TaO(OH)₃(H₂O)₂] + H₄SiO₄ ⇌ [Ta(H₃SiO₄)(OH)₄(H₂O)] + H₂O.", "ωB97M-V": 5.0, "PBE0-D3(BJ)": 5.0, "r²SCAN-D4": 5.0, "LC-ωPBE-D3(BJ)": 5.5}, {"member": "W", "note": "[WO(OH)₃(H₂O)₂] + H₄SiO₄ ⇌ [WO(H₃SiO₄)(OH)₂(H₂O)₂] + H₂O.", "ωB97M-V": 1.7, "PBE0-D3(BJ)": 2.1, "r²SCAN-D4": 1.7, "LC-ωPBE-D3(BJ)": 2.1}]}, {"quantity": "the product's shortest bond from the centre to that ligand, in Å", "methods_and_checks": ["B3LYP-D4 in C-PCM water, with no outer waters. Each species' form was chosen by ωB97M-V, allowing for outer waters, and so needn't be its lowest without them, or in another method."], "members": [{"member": "V", "note": "In [VO(H₃SiO₄)(OH)₂].", "B3LYP-D4": 1.775}, {"member": "Nb", "note": "In [NbO(H₃SiO₄)(OH)₂(H₂O)₂].", "B3LYP-D4": 2.007}, {"member": "Mo", "note": "In [MoO(H₃SiO₄)(OH)₂(H₂O)₂].", "B3LYP-D4": 1.998}, {"member": "Ta", "note": "In [Ta(H₃SiO₄)(OH)₄(H₂O)].", "B3LYP-D4": 1.986}, {"member": "W", "note": "In [WO(H₃SiO₄)(OH)₂(H₂O)₂].", "B3LYP-D4": 2.024}]}]}